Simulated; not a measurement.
{"formula": "Na2HgTe2", "space_group": "Ibam", "property": "orbital make-up of the electronic states", "method": {"name": "r²SCAN+rVV10, with Löwdin's projections of the states", "program": "our DFT code", "known_error": "In our tests on 61 crystals, our DFT code and VASP agreed within 0.05 eV on a centre and 1 point on a share nine times in ten, but another choice of orbitals often changes a share by 10 to 60% of itself, and typically moves a centre by 0.1 eV, or by 0.3 for an early metal's d and 0.7 for a metal's p."}, "notes": ["Our DFT code projects the states on free atoms' orbitals, made orthogonal by Löwdin's method, and our own script averages over energy, so counts and shares are approximate.", "A shell's centre is the mean energy of the middle 80% of its filled states, over all its element's atoms, and its marks are the means around their 10% and 90% points. Its count includes its share of the bonds, so a formally empty shell has one too.", "Energies are from the valence-band top, and states are counted down to −17 eV. A shell may have gaps between its marks, so its centre is a mean and needn't be a level. Weight in a distant band can pull a mark far out, and the centre too.", "The shares of the highest filled and the lowest empty state are means over any states that are degenerate with them. Those within 0.3 eV can differ, since a flatter band nearby can outweigh that state.", "These states are calculated without spin–orbit coupling, which would split Hg 5d and Te 5p.", "The remaining notes are on the crystal's structure and ground state.", "Without spin–orbit coupling, a narrow gap in r²SCAN+rVV10 of a compound of Sb, Te, Hg or Tl can be too wide as well as too narrow.", "With spin–orbit coupling a gap in r²SCAN+rVV10 is usually too narrow, so it needn't be nearer the real one than the gap without."], "caution": "Some of these results are doubtful; see the notes after them.", "structure": {"cell": {"a": 7.252, "b": 12.489, "c": 6.73}, "sites": [["Na", "8j", 0.1668, 0.3748, 0], ["Hg", "4a", 0, 0, 0.25], ["Te", "8j", 0.2339, 0.1293, 0]], "relaxed_in": "r²SCAN+rVV10", "starting_structure": "a calculated one from the Alexandria database"}, "values": {"filled_shells": {"Hg 5d": {"electrons_per_atom": 10.0, "centre_eV": -6.93, "lower_mark_eV": -7.3, "upper_mark_eV": -6.5}, "Te 5s": {"electrons_per_atom": 1.9, "centre_eV": -10.5, "lower_mark_eV": -10.9, "upper_mark_eV": -7.6}, "Te 5p": {"electrons_per_atom": 5.0, "centre_eV": -1.59, "lower_mark_eV": -4.1, "upper_mark_eV": -0.5}}, "shares_within_0.3_eV_of_the_valence_band_top_percent": {"Te 5p": 94, "Hg 5d": 4, "the rest": 2}, "shares_within_0.3_eV_of_the_conduction_band_bottom_percent": {"Te 5p": 43, "the rest": 57}, "shares_of_the_highest_filled_state_percent": {"Te 5p": 95, "Hg 5d": 4, "the rest": 1}, "shares_of_the_lowest_empty_state_percent": {"Te 5p": 43, "the rest": 57}}, "ground_state": {"method": "r²SCAN+rVV10", "program": "our DFT code", "energy_above_hull_meV_per_atom": 16, "magnetic_order": "none"}, "notes_on_the_results": {"notes": ["The rest of the states lies in shells that aren't named, such as most elements' outer s, or in no orbital, as between the atoms. At the conduction-band bottom it is so large that the named shells are a poor description. Most metals' empty p shells aren't projected on, so their neighbours' counts and shares take in part of that weight."]}, "run_times": {"this_property": ["Our DFT code, r²SCAN+rVV10 single point with density of states (10 atoms, 5×5×5 k-mesh, 10×10×10 k-mesh for the density of states): 17 s on 16 vCPUs (AMD EPYC)."]}}